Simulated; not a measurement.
{"formula": "MgZrIrIn", "space_group": "F-43m", "property": "point defect", "of": {"defect": "interstitial H"}, "method": {"name": "r²SCAN supercell at one k-point, searched from several starting structures in PBEsol, corrected for its size, and set against HSE06's band edges", "program": "VASP 6.6.1, with our DFT code for the band edges and the permittivity, and pydefect 0.10.1 for the correction", "known_error": "Hydrogen's levels were 0.07 eV from measured ones on average in eight semiconductors; formation energies were 0.5 eV off for Schottky and Frenkel pairs, nearly all in halides, and a like calculation of neutral oxygen vacancies was 0.8 eV off."}, "notes": ["Charges from +1 to −1 were calculated, in a supercell of 52 atoms whose images lie 10.4 Å apart. There, at one mean-value k-point, away from Γ, VASP relaxed ten defect structures with PBEsol, and then, with r²SCAN, the best at each charge that the defect held. A relaxation stops, often at its first step in the second functional, once it is predicted to gain under 4 meV more in the first or 8 meV in the second, and that gain is counted. One that runs out of steps may have up to 50 meV left. The size correction (after Kumagai and Oba) uses a static permittivity of 36.", "This method can miss carriers that trap themselves on low-spin Co in its oxides, so it may miss one on Ir here, and a shallow level may in truth be deep.", "H₂ is taken as no richer than at 1000 K and 1 bar, and all else is at 0 K.", "Only its likeliest places were calculated, so a lower one may have been missed. Only the nearest neighbours are listed, so longer bonds may be left out.", "The remaining notes are on the crystal's structure and ground state.", "In an intermetallic compound, boride, carbide or silicide of a transition metal, the gap in r²SCAN can be too wide as well as too narrow."], "values": {"host_band_gap_eV": 1.1, "stable_charges": [1, 0], "transition_levels": [{"charges": "+1/0", "above_valence_band_eV": 1.09, "below_conduction_band_eV": 0.01, "kind": "shallow donor"}], "formation_energy_with_fermi_level_at_valence_band_top_eV": {"+1": 0.61, "0": 1.7}, "formation_energy_with_fermi_level_in_mid_gap_eV": 1.16, "growth_for_these_energies": {"favours_the_defect": "most", "chemical_potentials_from_elements_at_0_K_eV": {"H": -0.71}, "in_equilibrium_with": ["H₂ gas at 1000 K and 1 bar"]}}, "structure": {"cell": {"a": 6.596}, "sites": [["Mg", "4a", 0, 0, 0], ["Zr", "4c", 0.25, 0.25, 0.25], ["Ir", "4b", 0.5, 0.5, 0.5], ["In", "4d", 0.75, 0.75, 0.75]], "relaxed_in": "r²SCAN", "starting_structure": "a calculated one from the Open Quantum Materials Database"}, "ground_state": {"method": "r²SCAN", "program": "our DFT code", "energy_above_hull_meV_per_atom": 28, "magnetic_order": "none"}, "notes_on_the_results": {"notes": ["Aligned by the mean electrostatic potential, HSE06's valence-band top lies 0.20 eV below r²SCAN's, and its conduction-band bottom 0.02 eV above r²SCAN's, whose gap is 0.88 eV with the supercell's settings. These values leave out spin–orbit coupling, which narrows the ground state's gap by 0.02 eV. Unless it is said below, a deep level stays put while those edges move, so its depth changes by that edge's shift.", "The level (+1/0) is shallow: no deeper state of its electron was found by a search that began in PBEsol, and a hydrogen-like model with a calculated band mass of 1.1 free-electron masses binds it by roughly 0.011 eV.", "At a charge of +1, it has 1 Ir at 1.66 Å and 1 Mg at 1.96 Å."]}, "run_times": {"this_property": ["Our DFT code, r²SCAN single point (4 atoms, 5×5×5 k-mesh): 4 s on 4 vCPUs (AMD EPYC).", "Our DFT code, HSE06 single point with band energies (4 atoms, 6×6×6 k-mesh, bands at 2 k-points): 23 s on 16 vCPUs (AMD EPYC).", "Our DFT code, r²SCAN single point with band energies (4 atoms, 7×7×7 k-mesh, bands at 4 k-points): 3 s on 4 vCPUs (AMD EPYC).", "Our DFT code, r²SCAN DFPT Γ-point phonons, permittivity and Born charges with their ground state (4 atoms, 6×6×6 k-mesh, further k-points of its own for the field's response): 15 s on 4 vCPUs (AMD EPYC).", "pydefect, finite-size charge corrections, 10 runs: 2 s each on 4 vCPUs, summing to 20 s.", "Its runs, timed or not, include those on the perfect crystal, and any on an element, but not those behind its hull of competing phases."]}}